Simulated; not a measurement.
{"material": "LaIr₅ on 6H-SiC(000-1)", "family": "contacts to silicon carbide", "design": {"semiconductor": "6H-SiC", "face": "(000-1)", "contact": "LaIr5"}, "name": "LaIr₅ on 6H-SiC(000-1)", "semiconductor": "6H-SiC", "semiconductor_face": "(000-1)", "contact": "LaIr5", "contact_structure": "relaxed from COD 1523280", "contact_space_group": "P6/mmm", "spin": "none, so any magnetic order is left out", "terminating_element": null, "segregated_element": null, "method": "Periodic cells of alternating semiconductor and contact, each with two interfaces and its own orientation of the contact, which takes the strain. The learned potential PET-MAD chose each cell's endings and arrangement. Our DFT code then relaxed all but the semiconductor's middle in r²SCAN (PAW, 480 eV). A barrier joins r²SCAN's Fermi level to the bulk's HSE06 band edges through the electrostatic potential in that middle, with spin–orbit coupling in the valence edge. It is the named face's, and the interface energy is the mean of that face's and the opposite one's. The interface energy is against the bulk semiconductor and the strained contact, whose strain energy is the learned potential's, at the chemical potentials given, which are in the middle of any range that is left free, and against the pure element for any added atoms. That with no reservoir has each cell at the potentials that favour it least, of those that the two crystals allow. A relaxation has settled once its forces are under 0.12 eV/Å and the next step promises under 0.03 eV, or once they are under 0.35 eV/Å and two steps have gained under 0.03 eV.", "check_against_measurements": {"summary": "This method failed its comparison with measurements on such contacts. Against 8 published barriers of cleanly laid or reacted contacts on bare 6H-SiC, it was 0.39 eV off (root mean square), and 0.18 eV too high on average. Seven more, on oxygen-covered 3C-SiC, were 0.71 eV too low. Over all 15, the difference between two contacts was 0.51 eV off, which is worse than the 0.41 eV of predicting none, and had the right sign in only 12 of 23 pairs that differ by 0.2 eV or more. Most compounds, and interface energies, are unchecked. The calculated gaps are 0.11 to 0.14 eV under the measured ones in Hara's thesis (Kyoto University). So these values are this method's, and aren't known to be a real contact's.", "properties": {}}, "notes": ["on this polar face the barrier is rough, as the potential's slope in the semiconductor's middle is followed in a straight line to the face", "every interface is clean and at 0 K; the search lets the outer 3 to 4 Å of each crystal mix, which for a reactive metal can take up most or all of the contact, as that may be only 11 Å thick", "the search is short and can miss the lowest arrangement, and the barriers have no image lowering or band bending", "the k-mesh is shifted to leave out the zone's centre, so states at a band's very edge aren't sampled; a negative barrier means that the Fermi level lies in the band, and its size is rough", "VASP supplied the band edges' small steps from the k-mesh to the true extrema, and the spin–orbit shift", "the search could add or remove outer atoms, so the element that meets the contact needn't be the one that usually ends this face"], "caution": "Some of these results are doubtful; see the notes after them.", "electron_barrier_eV": 0.76, "hole_barrier_eV": 2.15, "hse06_band_gap_eV": 2.91, "interface_energy_J_per_m2": -0.42, "interface_energy_with_no_reservoir_J_per_m2": 0.04, "values_are": "means over the cells", "cells_without_a_result": 0, "barrier_standard_error_eV": 0.27, "barrier_standard_error_is": "from the 0.27 eV by which such a contact's cells usually scatter", "chemical_potentials_against_the_elements_eV": {"Si": -0.36, "C": -0.36, "La": -0.94, "Ir": -0.19}, "cells": [{"contact_face": "(0001)", "contact_strains_percent": [-0.4, -0.4], "area_angstrom2": 24.6, "formula": "C24Ir20La4Si28", "electron_barrier_eV": 0.76, "hole_barrier_eV": 2.15, "interface_energy_J_per_m2": -0.42, "rough_electron_barrier_at_the_opposite_face_eV": 1.48, "k_mesh": [6, 6, 1], "largest_force_eV_per_angstrom": 0.051, "relaxation_settled": true, "thickest_mixed_layer_angstrom": 0.0, "contact_atoms": 24, "contact_atoms_over_3.6_angstrom_from_the_semiconductors": 17, "structure_from_the_learned_potential": {"lattice_angstrom": [[4.615, 2.664, 0.0], [-4.615, 2.664, 0.0], [0.128, -1.794, 39.439]], "species": ["La", "Ir", "Ir", "Ir", "Ir", "Ir", "Si", "Si", "Si", "Si", "C", "C", "C", "Si", "Si", "Si", "C", "C", "C", "Si", "Si", "Si", "C", "C", "C", "Si", "Si", "Si", "C", "C", "C", "Si", "Si", "Si", "C", "C", "C", "Si", "Si", "Si", "C", "C", "C", "Si", "Si", "Si", "C", "C", "C", "Si", "Si", "Si", "C", "C", "C", "Si", "Si", "Si", "Ir", "Ir", "La", "Ir", "Ir", "Ir", "Ir", "Ir", "La", "Ir", "Ir", "Ir", "Ir", "Ir", "La", "Ir", "Ir", "Ir"], "cartesian_positions_angstrom": [[-3.232, 3.543, -15.404], [-0.124, 3.337, -14.96], [2.97, 3.784, -14.957], [-0.524, 2.009, -12.724], [1.432, 3.936, -12.808], [-1.198, 4.692, -12.87], [-3.15, 3.546, -12.432], [-0.066, 1.821, -10.383], [1.542, 4.36, -10.42], [-1.468, 4.484, -10.451], [1.547, 0.89, -9.871], [-1.539, 0.883, -9.706], [-0.003, 3.565, -9.707], [-3.072, 3.554, -7.918], [3.076, 3.55, -7.849], [-0.0, 3.559, -7.85], [-1.546, 2.67, -7.249], [1.536, 2.655, -7.248], [-4.604, 2.674, -7.246], [-1.542, 2.668, -5.354], [0.008, 0.005, -5.353], [1.54, 2.659, -5.354], [1.54, 0.889, -4.711], [-1.537, 0.888, -4.722], [0.002, 3.553, -4.722], [1.538, 0.888, -2.831], [-1.538, 0.888, -2.831], [0.0, 3.553, -2.831], [0.0, 1.776, -2.204], [1.538, 4.441, -2.204], [-1.538, 4.441, -2.204], [0.0, 1.776, -0.317], [1.538, 4.441, -0.317], [-1.538, 4.441, -0.317], [-1.538, 2.664, 0.307], [0.0, 0.0, 0.307], [1.538, 2.664, 0.307], [-1.538, 2.664, 2.2], [0.0, 0.0, 2.2], [1.538, 2.664, 2.2], [0.0, 1.776, 2.831], [1.538, 4.441, 2.831], [-1.538, 4.441, 2.831], [0.0, 1.774, 4.715], [1.539, 4.439, 4.716], [-1.539, 4.439, 4.715], [1.538, 0.887, 5.35], [-1.537, 0.886, 5.349], [-0.0, 3.551, 5.348], [-1.538, 0.885, 7.234], [-0.002, 3.55, 7.233], [1.538, 0.885, 7.235], [1.538, 2.662, 7.856], [-1.539, 2.66, 7.858], [-0.0, -0.004, 7.861], [1.531, 2.754, 9.724], [-1.607, 2.623, 9.732], [-4.543, 2.612, 9.734], [-0.005, 1.763, 11.194], [3.056, 1.783, 11.195], [-3.074, 1.768, 12.269], [1.534, 1.785, 13.755], [-0.75, 0.429, 13.564], [-0.784, 3.103, 13.857], [-0.06, 1.552, 15.825], [3.118, 2.001, 15.824], [-3.089, 1.773, 16.004], [-0.777, 0.441, 18.214], [-0.792, 3.107, 17.769], [1.523, 1.782, 18.002], [-0.078, 2.025, 20.138], [3.117, 1.523, 20.137], [-3.092, 1.773, 20.067], [-0.774, 0.425, 22.07], [-0.833, 3.084, 22.502], [1.511, 1.792, 22.229]]}, "structure_relaxed_in_r2scan": {"lattice_angstrom": [[4.615, 2.664, 0.0], [-4.615, 2.664, 0.0], [0.152, -1.823, 39.414]], "species": ["La", "Ir", "Ir", "Ir", "Ir", "Ir", "Si", "Si", "Si", "Si", "C", "C", "C", "Si", "Si", "Si", "C", "C", "C", "Si", "Si", "Si", "C", "C", "C", "Si", "Si", "Si", "C", "C", "C", "Si", "Si", "Si", "C", "C", "C", "Si", "Si", "Si", "C", "C", "C", "Si", "Si", "Si", "C", "C", "C", "Si", "Si", "Si", "C", "C", "C", "Si", "Si", "Si", "Ir", "Ir", "La", "Ir", "Ir", "Ir", "Ir", "Ir", "La", "Ir", "Ir", "Ir", "Ir", "Ir", "La", "Ir", "Ir", "Ir"], "cartesian_positions_angstrom": [[-3.234, 3.575, -15.413], [-0.146, 3.348, -14.953], [2.985, 3.829, -14.946], [-0.486, 2.011, -12.724], [1.452, 3.951, -12.803], [-1.182, 4.701, -12.863], [-3.132, 3.557, -12.45], [-0.058, 1.812, -10.388], [1.541, 4.366, -10.422], [-1.472, 4.479, -10.448], [1.548, 0.887, -9.857], [-1.539, 0.881, -9.712], [-0.002, 3.56, -9.712], [-3.072, 3.551, -7.907], [3.075, 3.549, -7.851], [-0.001, 3.556, -7.851], [-1.545, 2.668, -7.242], [1.536, 2.653, -7.242], [-4.606, 2.671, -7.242], [-1.544, 2.667, -5.351], [0.006, 0.004, -5.351], [1.538, 2.658, -5.351], [1.538, 0.888, -4.709], [-1.538, 0.888, -4.719], [0.0, 3.553, -4.719], [1.538, 0.888, -2.831], [-1.538, 0.888, -2.831], [0.0, 3.553, -2.831], [0.0, 1.776, -2.204], [1.538, 4.441, -2.204], [-1.538, 4.441, -2.204], [0.0, 1.776, -0.317], [1.538, 4.441, -0.317], [-1.538, 4.441, -0.317], [-1.538, 2.664, 0.307], [0.0, 0.0, 0.307], [1.538, 2.664, 0.307], [-1.538, 2.664, 2.2], [0.0, 0.0, 2.2], [1.538, 2.664, 2.2], [0.0, 1.776, 2.831], [1.538, 4.441, 2.831], [-1.538, 4.441, 2.831], [-0.0, 1.778, 4.715], [1.538, 4.442, 4.717], [-1.538, 4.441, 4.715], [1.537, 0.891, 5.346], [-1.537, 0.887, 5.345], [-0.002, 3.553, 5.349], [-1.537, 0.886, 7.229], [-0.003, 3.552, 7.236], [1.538, 0.891, 7.232], [1.538, 2.67, 7.858], [-1.544, 2.659, 7.854], [0.003, 0.0, 7.862], [1.551, 2.74, 9.736], [-1.62, 2.615, 9.73], [-4.556, 2.642, 9.742], [-0.0, 1.8, 11.176], [3.081, 1.761, 11.177], [-3.072, 1.777, 12.252], [1.543, 1.781, 13.74], [-0.76, 0.445, 13.598], [-0.767, 3.109, 13.794], [-0.052, 1.57, 15.817], [3.15, 1.992, 15.813], [-3.068, 1.778, 16.026], [-0.761, 0.441, 18.155], [-0.771, 3.107, 17.829], [1.542, 1.781, 17.979], [-0.02, 2.027, 20.132], [3.11, 1.522, 20.129], [-3.08, 1.779, 20.079], [-0.784, 0.442, 22.102], [-0.81, 3.091, 22.443], [1.532, 1.792, 22.272]]}}], "notes_on_the_results": {"notes": ["a negative interface energy may mean that the two crystals gain by reacting, or may come from where a free chemical potential was put in its range. The barrier is that of the arrangements found, and another search could give a different one", "the search could add or remove atoms at the chemical potentials given, as if from a reservoir, and the interface energy includes what that gained; had the two crystals been their only source, with pure elements left over, the same cells would give 0.04 J/m², or less if those elements reacted in turn"]}, "run_times": ["structure search with the learned potential PET-MAD (76 atoms): 474 s on 16 vCPUs (AMD EPYC).", "r²SCAN relaxation in our DFT code (76 atoms): 137 s on 16 vCPUs (AMD EPYC).", "r²SCAN single point in our DFT code (76 atoms): 201 s on 16 vCPUs (AMD EPYC)."]}